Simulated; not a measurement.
{"formula": "BiSbTe3", "space_group": "P2/m", "property": "core-level binding energy in X-ray photoemission", "of": {"line": "Te 3d5/2"}, "method": {"name": "HSE06 without the valence electrons' spin–orbit coupling, with a core electron taken out of one atom in a supercell of 40 atoms, and the valence electrons relaxed (ΔSCF)", "program": "dft", "known_error": "In our tests without moments, this calculation in HSE06 put 15 measured lines of elements past Ti too low by 0.4 to 2.8 eV, so only differences between one element's crystals should be set against measurements."}, "notes": ["The hole leaves the supercell charged. The DFT code adds 0.06 eV for its periodic images, with the electrons' permittivity of 20.7 to 33.9 that it gives in r²SCAN.", "Counted from the valence band's top, an energy tells as much of that top as of the atom's charge, and a spectrum that is counted from the Fermi level would lie higher.", "If the valence band's top is mainly of the p states of Te, spin–orbit coupling would raise it, and the energy with it, by tenths of an eV.", "The sites of Te are numbered as the structure lists them, and a value without a site is the mean over its atoms.", "The energies are the calculation's own, with no measured line to set their scale. In the supercell, the DFT code's search for a lower state of the electrons was off. Satellites, vibrations and surfaces are left out.", "The remaining notes are on the crystal's structure and ground state.", "The ground state's two gaps alone don't show whether spin–orbit coupling has inverted the bands.", "Without spin–orbit coupling, the gap in r²SCAN+rVV10 of a compound of Pb, Bi or Po can be far wider than the real one, as it is in PbTe and Bi₂Te₃.", "With spin–orbit coupling a gap in r²SCAN+rVV10 is usually too narrow, unless the bands are inverted, so it needn't be nearer the real one than the gap without."], "structure": {"cell": {"a": 7.521, "b": 4.338, "c": 10.715, "beta": 103.49}, "sites": [["Bi", "2m", 0.3964, 0, 0.1946], ["Sb", "2n", 0.1015, 0.5, 0.8087], ["Te", "1a", 0, 0, 0], ["Te", "1e", 0.5, 0.5, 0], ["Te", "2m", 0.207, 0, 0.6467], ["Te", "2n", 0.2762, 0.5, 0.3593]], "relaxed_in": "r²SCAN+rVV10", "starting_structure": "an ordered model of a disordered alloy, made by putting other elements into a structure from the Materials Project or the Crystallography Open Database and relaxing it with the learned potential PET-OMat"}, "values": {"binding_energy_from_the_valence_band_top_eV": 569.22, "binding_energy_from_the_valence_band_top_by_site_eV": {"Te1": 569.13, "Te2": 569.12, "Te3": 569.31, "Te4": 569.22}, "counted_from": "the valence band's top"}, "ground_state": {"method": "r²SCAN+rVV10", "program": "dft", "energy_above_hull_meV_per_atom": 0, "magnetic_order": "none"}, "notes_on_the_results": {"notes": ["The same calculation in plain r²SCAN gives a mean of 572.04 eV. Part of that difference is the core's own, and alike in all of the element's crystals."]}, "run_times": {"this_property": ["HSE06 single point (10 atoms, 36 k-points): 26 s on 16 vCPUs (AMD EPYC).", "r²SCAN DFPT permittivity and Born charges with their ground state (10 atoms, 96 k-points, 675-point k-mesh for the density and further k-points of its own for the field's response): 5.7 min on 16 vCPUs (AMD EPYC).", "pydefect, image-charge correction: 2 s on 4 vCPUs (Intel Xeon).", "HSE06 ΔSCF core-level binding energy from a ground state and a spin-polarised core-hole run, 4 runs (40 atoms, 9 k-points): 27 to 44 min each on 32 vCPUs (Intel Xeon), summing to 2.4 h.", "r²SCAN+rVV10 single point (10 atoms, 36 k-points): 9 s on 4 vCPUs (AMD EPYC).", "r²SCAN single point (10 atoms, 36 k-points): 14 s on 4 vCPUs (AMD EPYC).", "r²SCAN ΔSCF core-level binding energy from a ground state and a spin-polarised core-hole run, 4 runs (40 atoms, 9 k-points): 58 s to 2.2 min each on 16 vCPUs (AMD EPYC), summing to 6.3 min.", "Together these used 79 vCPU-hours."]}}